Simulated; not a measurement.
{"material": "amorphous SiO₂/largely crystalline HfO₂ with an oxide layer of 75% Lu and 25% Ba", "family": "dipole layers between amorphous silica and largely crystalline hafnia", "design": {"dopant": "Lu", "codopant": "Ba", "share": 25}, "added_cations_1e14_per_cm2": {"Ba": 1.81, "Lu": 5.44}, "method": "Learned potentials made this structure. NEP89 quenched the two films, and PET-MAD relaxed them, and then, with every mass set to 25 u, melted the middle of the stack at 5000 K, held it at 3200 K for 4.5 ps, cooled it to 1400 K in 9 ps and then to 100 K, and relaxed it. r²SCAN at 500 eV (PAW, Γ point, dipole correction) then relaxed it for up to 12 steps, towards 0.12 eV/Å. Atoms tagged 0 stayed where the potentials put them, and those tagged 2 moved as one body. The undoped stacks' and crystalline oxides' values were calculated beforehand in the DFT code, with the same PAW files. A threshold shift is the vacuum step of a blank, which is the same stack with a layer of HfO₂, less this stack's.", "check_against_measurements": "This method missed its check: for six elements, differences between mean shifts were 0.32 V off, where 0.25 was allowed and predicting no change gives 0.44. That supports a large change's direction, and not its size. The other quantities are unchecked. No measured shift was compared for Ba. No measured shift was compared for Lu.", "limits": "There is no silicon channel, gate metal or fixed charge, and the layer was put at the interface by hand. The potentials have no explicit long-range electrostatics. PET-MAD's energies favour large dipoles more than r²SCAN's do, so it probably exaggerates differences between layers. The slab's free faces can set its gap. The melt's height is fixed by an assumed volume for each oxide, which the added thickness mostly repeats.", "note": "This is one small glass. Its step scatters from glass to glass by 0.6 to 1.2 V, depending on the layer, so only the mean of many is a prediction. A state's shares are as the DFT code divides it among the atoms, and another division would give other shares.", "zero_of_the_shifts": "The blank only adds HfO₂ to HfO₂, which should shift nothing, yet its vacuum step lies 0.26 ± 0.05 V from that of the stack with no layer, for an unknown cause. So the zero of these shifts is unsure by about that much, and those from the blank were mostly more negative than the measured ones.", "threshold_shift_of_all_cells_V": {"mean": -0.548, "standard_error": 0.073, "cells": 128, "mean_from_the_stack_with_no_layer": -0.284}, "r2SCAN": {"vacuum_step_hafnia_less_silica_eV": -0.877, "slab_gap_eV": 4.035, "highest_filled_state_shares": {"O": 0.94, "Si": 0.05, "Hf": 0.0, "Ba": 0.01, "Lu": 0.0}, "lowest_empty_state_shares": {"O": 0.52, "Si": 0.01, "Hf": 0.28, "Ba": 0.01, "Lu": 0.17}, "threshold_shift_V": -0.007, "largest_force_left_eV_per_angstrom": 0.057, "dopants": {"Ba": {"effective_coordination_number": 4.38, "oxygen_bond_angstrom": 2.626, "share_of_its_oxygens_on_Si": 0.5, "share_of_its_oxygens_on_Hf": 0.6}, "Lu": {"effective_coordination_number": 4.85, "oxygen_bond_angstrom": 2.201, "share_of_its_oxygens_on_Si": 0.33, "share_of_its_oxygens_on_Hf": 0.7}}, "Si_O_Si_bridges": 42, "oxygens_on_one_Si": 12, "O_O_bonds": 0}, "structure_from_the_learned_potentials": {"cell_angstrom": [10.5, 10.5, 29.0], "elements": "O Si O O O O Si O O O Si O O Si O O Si Si Si O O Si O O O Si Si O Si O O O Si O O Si Si O O Si O Si O Si O O O O Si Si O O Si O O Si O O Si O O O O O O O Si O O O Si O O O Hf O O O O O Hf O O Hf O O Hf O O O Hf O O O Hf O O O Hf O Hf O O O O O O O O O O O Hf O O Hf Hf Hf O O Hf O O Hf Hf Hf Hf Hf Hf Hf O O O Hf Hf Hf O O O O O O Hf O Ba O O O Lu O Lu O O Lu O O Lu Lu O Lu Ba O O", "tags": "0100100010110011011101001011001101001001100010000001001000010111011011111122122211121122122121122121112221121222221121222221212221111111211112121111111111111111111", "positions_angstrom": [[7.891, 5.193, 6.263], [9.3, 1.871, 10.433], [6.822, 0.282, 7.993], [1.609, 0.13, 7.944], [2.091, 1.233, 10.139], [0.536, 1.276, 5.822], [8.693, 3.921, 6.928], [8.406, 7.182, 7.965], [5.294, 8.721, 12.11], [0.491, 7.145, 7.857], [8.833, 4.668, 10.02], [7.825, 1.75, 9.82], [2.058, 3.404, 5.314], [9.74, 7.282, 8.903], [9.589, 6.08, 10.054], [8.001, 8.716, 12.271], [4.563, 2.6, 8.202], [3.797, 8.248, 11.643], [1.975, 6.016, 11.714], [0.134, 2.958, 14.287], [5.439, 8.671, 7.697], [3.272, 0.349, 13.126], [3.94, 5.146, 5.175], [1.858, 6.798, 5.584], [2.37, 5.785, 10.1], [4.308, 0.776, 5.873], [5.914, 5.233, 10.924], [9.902, 8.598, 9.79], [6.03, 9.64, 8.847], [7.02, 7.79, 5.79], [1.903, 1.114, 13.555], [3.97, 1.214, 11.919], [7.302, 1.797, 8.259], [6.827, 8.808, 9.942], [4.41, 7.724, 5.429], [0.564, 7.515, 6.261], [8.377, 6.712, 16.357], [9.622, 7.086, 5.633], [4.414, 2.258, 5.125], [3.78, 1.108, 10.339], [9.748, 1.086, 11.751], [1.221, 1.483, 8.746], [6.127, 2.892, 8.3], [3.434, 6.524, 5.911], [5.176, 4.451, 12.058], [3.928, 3.719, 7.248], [5.436, 10.142, 5.516], [4.317, 1.161, 7.465], [8.194, 6.815, 6.384], [3.628, 3.622, 5.659], [8.135, 2.38, 6.975], [2.864, 9.432, 12.31], [0.884, 2.815, 6.243], [3.536, 6.479, 7.521], [10.188, 1.502, 9.144], [1.424, 10.497, 6.322], [8.848, 4.271, 8.488], [2.868, 0.084, 5.585], [5.616, 8.594, 6.08], [9.672, 3.464, 10.836], [0.703, 9.109, 6.003], [6.549, 6.63, 11.535], [1.664, 4.633, 12.553], [4.79, 10.471, 9.717], [10.112, 3.799, 6.154], [4.067, 2.568, 9.707], [3.63, 6.443, 9.213], [1.507, 2.741, 7.759], [4.999, 5.638, 9.599], [8.802, 6.455, 17.953], [6.725, 8.218, 11.454], [3.733, 7.93, 10.016], [8.292, 3.686, 17.901], [4.426, 10.397, 17.264], [10.097, 0.64, 22.346], [8.349, 10.024, 22.059], [10.04, 0.844, 20.151], [6.597, 9.702, 23.871], [8.348, 7.3, 21.867], [8.344, 2.05, 21.86], [2.745, 4.316, 17.285], [5.639, 3.434, 15.678], [2.645, 5.267, 15.521], [4.846, 8.554, 23.448], [10.017, 5.976, 20.126], [8.145, 8.312, 16.126], [1.345, 8.556, 23.452], [1.345, 4.777, 22.062], [7.161, 5.693, 16.104], [4.846, 10.025, 22.056], [8.346, 3.301, 23.446], [6.658, 0.58, 15.911], [8.347, 4.775, 22.059], [0.765, 8.479, 17.811], [8.462, 7.395, 19.786], [3.097, 2.009, 23.815], [3.101, 7.26, 23.824], [5.598, 7.892, 18.042], [6.596, 5.889, 22.35], [6.296, 3.631, 19.692], [10.037, 9.946, 18.724], [1.413, 5.708, 18.21], [4.844, 4.776, 22.06], [6.593, 7.261, 23.819], [6.595, 2.009, 23.813], [3.03, 6.074, 20.289], [4.318, 0.401, 14.325], [4.842, 7.301, 21.864], [3.076, 8.263, 19.033], [4.844, 2.05, 21.859], [10.092, 2.008, 23.818], [1.346, 10.026, 22.059], [3.096, 0.64, 22.344], [1.343, 7.303, 21.869], [10.115, 9.421, 13.949], [6.328, 4.125, 17.461], [8.348, 8.553, 23.45], [4.782, 6.8, 19.396], [3.095, 9.702, 23.872], [1.342, 2.053, 21.862], [4.845, 3.301, 23.445], [10.098, 9.7, 23.875], [10.093, 7.258, 23.828], [1.408, 7.184, 19.629], [10.096, 5.891, 22.353], [1.474, 2.017, 19.776], [1.344, 3.303, 23.448], [6.598, 0.638, 22.344], [3.095, 5.891, 22.352], [4.894, 1.522, 15.969], [10.266, 8.485, 20.091], [5.41, 2.28, 17.827], [8.147, 9.209, 18.852], [10.072, 4.708, 18.287], [2.645, 9.698, 17.662], [4.893, 2.144, 19.749], [6.595, 4.449, 23.873], [6.662, 6.425, 20.166], [0.66, 3.754, 16.795], [10.355, 3.306, 19.61], [6.522, 0.966, 20.13], [10.095, 4.448, 23.875], [10.401, 8.87, 15.768], [3.094, 4.449, 23.875], [5.02, 5.529, 14.232], [9.859, 6.525, 15.579], [9.748, 0.021, 16.679], [2.916, 3.207, 19.094], [0.742, 4.96, 14.784], [3.17, 0.897, 20.25], [6.612, 9.537, 17.367], [0.774, 7.019, 12.093], [1.363, 0.678, 18.207], [0.884, 2.582, 12.422], [2.951, 2.442, 16.285], [7.322, 4.534, 10.488], [10.134, 8.743, 11.87], [8.125, 2.476, 19.783], [3.338, 6.822, 12.325], [1.092, 1.562, 15.74], [7.882, 0.329, 13.83], [1.771, 9.812, 15.837], [4.606, 5.241, 17.961]]}, "structure_after_r2SCAN": {"cell_angstrom": [10.5, 10.5, 29.0], "elements": "O Si O O O O Si O O O Si O O Si O O Si Si Si O O Si O O O Si Si O Si O O O Si O O Si Si O O Si O Si O Si O O O O Si Si O O Si O O Si O O Si O O O O O O O Si O O O Si O O O Hf O O O O O Hf O O Hf O O Hf O O O Hf O O O Hf O O O Hf O Hf O O O O O O O O O O O Hf O O Hf Hf Hf O O Hf O O Hf Hf Hf Hf Hf Hf Hf O O O Hf Hf Hf O O O O O O Hf O Ba O O O Lu O Lu O O Lu O O Lu Lu O Lu Ba O O", "tags": "0100100010110011011101001011001101001001100010000001001000010111011011111122122211121122122121122121112221121222221121222221212221111111211112121111111111111111111", "positions_angstrom": [[7.891, 5.193, 6.263], [9.322, 1.855, 10.379], [6.822, 0.282, 7.993], [1.609, 0.13, 7.944], [2.077, 1.247, 10.146], [0.536, 1.276, 5.822], [8.693, 3.921, 6.928], [8.406, 7.182, 7.965], [5.3, 8.686, 12.072], [0.491, 7.145, 7.857], [8.866, 4.665, 10.018], [7.832, 1.746, 9.818], [2.058, 3.404, 5.314], [9.74, 7.282, 8.903], [9.625, 6.076, 10.042], [8.034, 8.842, 12.26], [4.563, 2.6, 8.202], [3.819, 8.222, 11.578], [2.002, 6.02, 11.629], [0.157, 2.824, 14.106], [5.439, 8.671, 7.697], [3.315, 0.278, 13.054], [3.94, 5.146, 5.175], [1.858, 6.798, 5.584], [2.426, 5.747, 10.038], [4.308, 0.776, 5.873], [5.977, 5.288, 10.896], [9.87, 8.64, 9.712], [6.03, 9.64, 8.847], [7.02, 7.79, 5.79], [1.958, 1.051, 13.487], [3.974, 1.238, 11.896], [7.302, 1.797, 8.259], [6.849, 8.841, 9.938], [4.41, 7.724, 5.429], [0.564, 7.515, 6.261], [8.512, 6.628, 16.125], [9.622, 7.086, 5.633], [4.414, 2.258, 5.125], [3.785, 1.112, 10.322], [9.866, 1.024, 11.632], [1.221, 1.483, 8.746], [6.127, 2.892, 8.3], [3.434, 6.524, 5.911], [5.194, 4.516, 12.005], [3.928, 3.719, 7.248], [5.436, 10.142, 5.516], [4.317, 1.161, 7.465], [8.194, 6.815, 6.384], [3.628, 3.622, 5.659], [8.135, 2.38, 6.975], [2.875, 9.423, 12.178], [0.884, 2.815, 6.243], [3.536, 6.479, 7.521], [10.172, 1.511, 9.064], [1.424, 10.497, 6.322], [8.848, 4.271, 8.488], [2.868, 0.084, 5.585], [5.616, 8.594, 6.08], [9.703, 3.437, 10.806], [0.703, 9.109, 6.003], [6.672, 6.669, 11.497], [1.654, 4.632, 12.445], [4.784, 10.472, 9.706], [10.112, 3.799, 6.154], [4.049, 2.577, 9.698], [3.678, 6.435, 9.184], [1.507, 2.741, 7.759], [5.083, 5.687, 9.554], [8.95, 6.338, 17.704], [6.774, 8.272, 11.464], [3.748, 7.925, 9.958], [8.412, 3.576, 17.664], [4.555, 10.363, 17.135], [10.221, 0.477, 22.069], [8.473, 9.861, 21.782], [10.173, 0.712, 19.901], [6.721, 9.539, 23.594], [8.472, 7.137, 21.59], [8.469, 1.888, 21.583], [2.877, 4.206, 17.081], [5.772, 3.345, 15.426], [2.732, 5.151, 15.322], [4.97, 8.392, 23.171], [10.139, 5.839, 19.868], [8.267, 8.218, 15.924], [1.47, 8.393, 23.175], [1.469, 4.615, 21.785], [7.318, 5.59, 15.857], [4.97, 9.862, 21.78], [8.47, 3.139, 23.169], [6.762, 0.486, 15.726], [8.471, 4.612, 21.782], [0.904, 8.364, 17.614], [8.585, 7.262, 19.53], [3.222, 1.846, 23.538], [3.225, 7.098, 23.547], [5.634, 7.758, 17.714], [6.72, 5.726, 22.074], [6.394, 3.518, 19.467], [10.14, 9.815, 18.499], [1.52, 5.585, 17.954], [4.968, 4.614, 21.783], [6.717, 7.098, 23.542], [6.719, 1.847, 23.536], [3.154, 5.918, 20.003], [4.37, 0.232, 14.228], [4.966, 7.139, 21.587], [3.201, 8.15, 18.846], [4.968, 1.888, 21.582], [10.217, 1.845, 23.541], [1.47, 9.863, 21.782], [3.22, 0.477, 22.068], [1.467, 7.141, 21.592], [10.318, 9.421, 13.824], [6.458, 4.031, 17.21], [8.472, 8.391, 23.173], [4.888, 6.688, 19.138], [3.219, 9.539, 23.595], [1.467, 1.89, 21.585], [4.969, 3.139, 23.168], [10.222, 9.538, 23.598], [10.218, 7.096, 23.551], [1.528, 7.057, 19.379], [10.22, 5.729, 22.076], [1.587, 1.897, 19.521], [1.468, 3.141, 23.171], [6.722, 0.476, 22.067], [3.219, 5.729, 22.075], [5.008, 1.449, 15.76], [10.376, 8.36, 19.858], [5.569, 2.209, 17.584], [8.253, 9.073, 18.619], [10.193, 4.575, 18.065], [2.8, 9.615, 17.504], [4.998, 2.01, 19.48], [6.719, 4.287, 23.596], [6.779, 6.309, 19.869], [0.774, 3.602, 16.583], [10.475, 3.179, 19.38], [6.644, 0.831, 19.834], [10.22, 4.286, 23.598], [10.591, 8.734, 15.585], [3.218, 4.287, 23.598], [5.094, 5.591, 14.179], [9.998, 6.463, 15.344], [9.894, -0.093, 16.44], [3.051, 3.078, 18.868], [0.812, 4.827, 14.63], [3.279, 0.731, 19.958], [6.698, 9.426, 17.161], [0.829, 7.065, 11.939], [1.456, 0.591, 17.945], [1.012, 2.516, 12.269], [3.075, 2.337, 16.096], [7.367, 4.526, 10.51], [10.175, 8.806, 11.772], [8.214, 2.372, 19.534], [3.357, 6.806, 12.266], [1.199, 1.446, 15.597], [8.301, 0.557, 13.886], [1.956, 9.656, 15.668], [4.724, 5.123, 17.686]]}, "run_times": ["melt and quench of 2 cells with the learned potential PET-MAD, 64 runs (163 atoms): 1,997 to 6,034 s each on 4 vCPUs (AMD EPYC, Intel Xeon).", "r²SCAN relaxation, 128 runs (163 atoms): 150 to 2,032 s each on 16 vCPUs (AMD EPYC, Intel Xeon).", "HSE06 single point, 4 runs (163 atoms): 460 to 1,134 s each on 16 vCPUs (AMD EPYC, Intel Xeon)."]}